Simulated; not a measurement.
{"formula": "Ba2InUO6", "space_group": "I4/m", "property": "orbital make-up of the electronic states", "method": {"name": "r²SCAN+U (U = 1 eV on uranium), with Löwdin's projections of the states", "program": "dft", "known_error": "We haven't tested it with a U on an f shell, and without a U another choice of orbitals often changes a share by 10 to 60% of itself, and typically moves a centre by 0.1 eV, or by 0.3 for an early metal's d and 0.7 for a metal's p."}, "notes": ["The DFT code projects the states on free atoms' orbitals, made orthogonal by Löwdin's method, and our own script averages over energy, so counts and shares are approximate.", "A shell's centre is the mean energy of the middle 80% of its filled states, over all its element's atoms, and its marks are the means around their 10% and 90% points. Its count includes its share of the bonds, so a formally empty shell has one too.", "What a shell has below the lowest energy that is counted, as in the 2s bands of N, O and F, is left out, so its count can be short.", "Energies are from the valence-band top, and states are counted down to −12 eV, or −17 for Ba 5p and In 5s. A shell may have gaps between its marks, so its centre is a mean and needn't be a level. Weight in a distant band can pull a mark far out, and the centre too.", "The U lowers the filled states of the shell that it acts on and raises the empty ones, so these figures depend on its size.", "In reality the 5f states of U are much changed by spin–orbit coupling and by correlation, which are left out, so their figures are only a rough guide.", "The shares of the highest filled and the lowest empty state are means over any states that are degenerate with them. Those within 0.3 eV can differ, since a flatter band nearby can outweigh that state.", "The rest of the states lies in shells that aren't named, such as most elements' outer s, or in no orbital, as between the atoms. Most metals' empty p shells aren't projected on, so their neighbours' counts and shares take in part of that weight.", "The empty d shell of Ba is projected on for the shares, and not for the counts.", "The d shells of Ba and U are wide enough to take in part of the neighbours' states, so their weight in the filled states can be too high.", "These states are calculated without spin–orbit coupling, which would split Ba 5p and In 5p.", "The remaining notes are on the crystal's structure and ground state.", "The ground state's moments on uranium are the spins alone, without the orbital moments that spin–orbit coupling brings. The real moments on uranium, and their order, may be quite different, or they may vanish.", "In our tests on UO₂, CeO₂ and CeF₃, the gap in r²SCAN+U was about 1 to 3 eV too narrow (against the measured gaps in Chen and Kaltsoyannis, J. Phys. Chem. C 126, 11426, 2022; Lukens et al., Chemical Science, 2023; and Itoh et al., Journal of Luminescence, 2009).", "With spin–orbit coupling a gap in r²SCAN+U is usually too narrow, so it needn't be nearer the real one than the gap without.", "r²SCAN+U can choose the wrong magnetic order, or give one to a crystal that really has none."], "caution": "The crystal's structure or ground state is in some doubt; see the notes after the results.", "structure": {"cell": {"a": 6.041, "c": 8.636}, "sites": [["Ba", "4d", 0, 0.5, 0.25], ["In", "2a", 0, 0, 0], ["U", "2b", 0, 0, 0.5], ["O", "4e", 0, 0, 0.2516], ["O", "8h", 0.2144, 0.2888, 0]], "relaxed_in": "r²SCAN+U (U = 1 eV on uranium)", "starting_structure": "a calculated one from the Alexandria database"}, "values": {"filled_shells": {"Ba 5p": {"electrons_per_atom": 5.9, "centre_eV": -11.95, "lower_mark_eV": -12.2, "upper_mark_eV": -11.3}, "In 5s": {"electrons_per_atom": 0.6, "centre_eV": -5.92, "lower_mark_eV": -11.4, "upper_mark_eV": -4.2}, "In 5p": {"electrons_per_atom": 0.7, "centre_eV": -4.02, "lower_mark_eV": -5.1, "upper_mark_eV": -2.6}, "U 6d": {"electrons_per_atom": 1.7, "centre_eV": -3.76, "lower_mark_eV": -5.2, "upper_mark_eV": -3.0}, "U 5f": {"electrons_per_atom": 2.6, "centre_eV": -1.6, "lower_mark_eV": -3.4, "upper_mark_eV": 0.0}, "O 2p": {"electrons_per_atom": 4.9, "centre_eV": -2.8, "lower_mark_eV": -4.6, "upper_mark_eV": -1.6}}, "shares_within_0.3_eV_of_the_valence_band_top_percent": {"U 5f": 99, "Ba 5d": 1, "the rest": 1}, "shares_within_0.3_eV_of_the_conduction_band_bottom_percent": {"U 5f": 73, "In 5s": 8, "O 2p": 8, "Ba 5d": 1, "U 6d": 1, "In 5p": 1, "the rest": 8}, "shares_of_the_highest_filled_state_percent": {"U 5f": 99, "Ba 5d": 1, "the rest": 1}, "shares_of_the_lowest_empty_state_percent": {"U 5f": 77, "In 5s": 10, "O 2p": 6, "the rest": 7}}, "ground_state": {"method": "r²SCAN+U", "program": "dft", "energy_above_hull_meV_per_atom": 0, "magnetic_order": "antiferromagnetic"}, "notes_on_the_results": {"notes": ["The highest energy at which Ba 5p holds most of the states is −11.71 eV, and the next band begins 5.15 eV above that.", "The remaining notes are on the crystal's structure and ground state.", "The electrons with a U may settle in several states, and this is the lowest that a search found in this cell."]}, "run_times": {"this_property": ["r²SCAN+U single point with density of states, 2 runs (20 atoms, 48 k-points, 567-point k-mesh for the density of states, spin-polarised): 92 s to 1.8 min each on 16 vCPUs (Intel Xeon).", "Of these, the runs added for the analysis of the shells (methods run: r²SCAN+U) used 25 vCPU-minutes.", "Of these, the runs added for the analysis of the band edges (methods run: r²SCAN+U) used 29 vCPU-minutes.", "A calculation may also rest on runs that weren't added for it."]}}